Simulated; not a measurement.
{"formula": "YScPt2Ga4", "space_group": "Amm2", "property": "surface energy and work function", "of": {"face": "(1 0 2)", "terminations": ["Y, with 2 Ga at 0.86 Å beneath it as cut", "Sc, with Ga at 0.84 Å beneath it as cut"]}, "method": {"name": "r²SCAN on a slab", "program": "dft", "known_error": "In our r²SCAN tests, work functions were 0.2 eV too low on average and up to 0.7 (37 faces of 16 crystals), and five elements' mean surface energies within 21% of measurement; compounds' are untested."}, "notes": ["The surface stress is rough: in our test on one face of a metal, it went from 0.8 to 1.9 N/m with the mesh and the thickness.", "The cut breaks 11.3 Sc–Ga (2.93 to 3.09 Å), 11.3 Y–Ga (2.98 to 3.16 Å), 5.6 Pt–Ga (2.58 to 2.59 Å), 5.6 Sc–Pt (3.01 Å), 5.6 Y–Pt (3.01 Å) and 2.8 Ga–Ga (2.66 Å) bonds per nm², for the two new faces together.", "The slab's two sides differ, so its energy and stress are their means, and any pair of numbers is in the order of the terminations.", "The slab is bare and stoichiometric. A learned potential (PET-OMat) chose its cut and starting positions, from which r²SCAN relaxed it, with its middle held. A reconstruction may have been missed, and no other thickness was tried.", "The values leave out spin–orbit coupling."], "structure": {"cell": {"a": 6.584, "b": 4.303, "c": 9.94}, "sites": [["Y", "2a", 0, 0, 0], ["Sc", "2b", 0.5, 0, 0.1705], ["Pt", "2a", 0, 0, 0.2878], ["Pt", "2b", 0.5, 0, 0.8823], ["Ga", "4c", 0.2037, 0, 0.7122], ["Ga", "4c", 0.3052, 0, 0.4529]], "relaxed_in": "r²SCAN", "starting_structure": "a calculated one from the Open Quantum Materials Database", "slab": {"atoms": 24, "thickness_A": 11.9, "surface_cell": {"a": 4.3, "b": 8.52, "gamma": 75.4}}}, "values": {"mean_surface_energy_J_per_m2": 1.49, "work_function_eV": [3.52, 3.91], "mean_tensile_surface_stress_averaged_over_directions_N_per_m": 1.7, "outer_atoms_move_out_from_slab_middle_A": [{"Y": -0.11}, {"Sc": -0.35}]}, "ground_state": {"method": "r²SCAN", "program": "dft", "energy_above_hull_meV_per_atom": 7, "magnetic_order": "none"}, "notes_on_the_results": {"notes": ["Another cut of this face gives 1.53 J/m², as the mean of its two sides."]}, "run_times": {"this_property": ["The learned potential PET-OMat, first guess at the structure, which DFT may not use (8 atoms): 7 s on 4 vCPUs (Intel Xeon).", "The learned potential PET-OMat, screening and relaxations of candidate slabs, 3 runs (at most 112 atoms): from 43 s (1 face) to 3.8 min (13 faces) on 16 vCPUs (AMD EPYC), summing to 5.3 min.", "r²SCAN relaxation in a fixed cell, 6 runs (cell with vacuum): from 24 s (24 atoms, 54 k-points, 5 steps) to 3.2 min (24 atoms, 45 k-points, 5 steps) on 16 vCPUs, summing to 9.6 min.", "r²SCAN single point, 11 runs: from 22 s (16 atoms, 169 k-points, cell with vacuum) to 2.9 min (16 atoms, 833 k-points) on 16 vCPUs, summing to 13 min.", "Together these used 7.4 vCPU-hours.", "These runs were for 6 cuts of its faces together."]}}